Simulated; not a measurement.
{"formula": "Zr4Ga3Al", "space_group": "Pmm2", "property": "orbital make-up of the electronic states", "method": {"name": "r²SCAN, with Löwdin's projections of the states", "program": "our DFT code", "known_error": "In our tests on 61 crystals, our DFT code and VASP agreed within 0.05 eV on a centre and 1 point on a share nine times in ten, but another choice of orbitals often changes a share by 10 to 60% of itself, and typically moves a centre by 0.1 eV, or by 0.3 for an early metal's d and 0.7 for a metal's p."}, "notes": ["Our DFT code projects the states on free atoms' orbitals, made orthogonal by Löwdin's method, and our own script averages over energy, so counts and shares are approximate.", "A shell's centre is the mean energy of the middle 80% of its filled states, over all its element's atoms, and its marks are the means around their 10% and 90% points. Its count includes its share of the bonds, so a formally empty shell has one too.", "Energies are from the Fermi level, and states are counted down to −17 eV. A shell may have gaps between its marks, so its centre is a mean and needn't be a level. Weight in a distant band can pull a mark far out, and the centre too.", "Densities of states are of both spins, and are converged to about 5%, except beside narrow peaks and in dips. Those at the Fermi level are averaged over about 0.1 eV, so beside a steep edge they take in its tail.", "The rest of the states lies in shells that aren't named, such as most elements' outer s, or in no orbital, as between the atoms. Most metals' empty p shells aren't projected on, so their neighbours' counts and shares take in part of that weight."], "values": {"filled_shells": {"Zr 4d": {"electrons_per_atom": 3.0, "centre_eV": -1.44, "lower_mark_eV": -4.7, "upper_mark_eV": -0.3}, "Ga 4s": {"electrons_per_atom": 1.1, "centre_eV": -6.57, "lower_mark_eV": -8.7, "upper_mark_eV": -3.2}, "Ga 4p": {"electrons_per_atom": 2.4, "centre_eV": -2.28, "lower_mark_eV": -6.0, "upper_mark_eV": -0.8}, "Al 3p": {"electrons_per_atom": 2.3, "centre_eV": -2.22, "lower_mark_eV": -6.3, "upper_mark_eV": -0.7}}, "states_at_the_fermi_level_per_eV_per_atom": 0.57, "mean_states_per_eV_per_atom_in_ranges_from_the_fermi_level": {"−1.5 to 0 eV": 1.01, "−0.3 to 0 eV": 0.63, "0 to 0.3 eV": 0.57, "0 to 1.5 eV": 0.41}, "shares_at_the_fermi_level_percent": {"Zr 4d": 84, "Ga 4p": 9, "Al 3p": 4, "the rest": 3}, "states_at_the_fermi_level_per_eV_per_atom_of_its_element": {"Zr 4d": 0.96, "Ga 4s": 0.004, "Ga 4p": 0.13, "Al 3p": 0.16}}, "structure": {"cell": {"a": 3.842, "b": 3.943, "c": 10.267}, "sites": [["Zr", "1a", 0, 0, 0], ["Zr", "1b", 0, 0.5, 0.4978], ["Zr", "1c", 0.5, 0, 0.7108], ["Zr", "1d", 0.5, 0.5, 0.2129], ["Ga", "1a", 0, 0, 0.2761], ["Ga", "1b", 0, 0.5, 0.7736], ["Ga", "1c", 0.5, 0, 0.4361], ["Al", "1d", 0.5, 0.5, 0.9331]], "relaxed_in": "r²SCAN", "starting_structure": "a calculated one from the Alexandria database"}, "ground_state": {"method": "r²SCAN", "program": "our DFT code", "energy_above_hull_meV_per_atom": 13, "magnetic_order": "none"}, "notes_on_the_results": {"notes": ["Within 1.5 eV of the Fermi level the density of states, per eV and atom and averaged over about 0.1 eV, is highest (1.55) at −1.25 eV. It stays above half of that from −1.58 to −0.33 eV, which reaches beyond those 1.5 eV. Within 1.5 eV of the Fermi level it is lowest (0.24) at +1.10 eV."]}, "run_times": {"this_property": ["Our DFT code, r²SCAN single point with density of states (8 atoms, 324 k-points, 2,023-point k-mesh for the density of states): 32 s on 16 vCPUs (AMD EPYC)."]}}